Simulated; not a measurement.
{"formula": "Ti4Nb2In", "space_group": "C2/m", "property": "relaxed structure and formation energy", "method": {"name": "r²SCAN", "program": "dft", "known_error": "On alloys and other crystals with few anions or none in our tests, it missed measured formation enthalpies by 0.05 eV per atom and volumes by 1.5% on average. Its competing phases and elements may have used any of our builds. Put on one zero, their energies agreed within 0.13 meV per atom in nine of ten, but about one magnetic run in fifty ended in another state."}, "notes": ["The hull is built from a list of measured and predicted phases of these elements, in the same method. Most of those were relaxed by a learned potential and then loosely by DFT, which in a few left the potential's cell as it was.", "In our tests the cohesive energies of 22 transition metals missed by 0.4 eV per atom on average, and a compound carries its elements' errors in proportion.", "The states at the Fermi level are averaged over about 0.1 eV.", "A label such as Ti1 counts that element's sites, in the structure's order.", "The formation energy is relative to ω-Ti (lower in r²SCAN than its usual form), bcc Nb and tetragonal In.", "Our list of phases has no other structure of this formula, so none was compared.", "r²SCAN can give a metal moments that are too large, or that the real one lacks, and can choose the wrong order."], "values": {"formation_energy_eV_per_atom": -0.065, "energy_above_hull_meV_per_atom": 48, "cohesive_energy_eV_per_atom": 4.92, "band_gap_eV": 0.0, "states_at_fermi_level_per_eV_per_atom": 0.95, "unenhanced_sommerfeld_coefficient_mJ_per_K2_per_mol_of_atoms": 2.23, "density_g_per_cm3": 6.41, "volume_Å3_per_atom": 18.22, "magnetic_order": "ferromagnetic", "kind_of_order_is_decided_in_this_method": true, "net_moment_μB_per_formula_unit": 4.67, "dimensions_of_bonding": 3, "is_polar": false, "nearest_neighbours_Å": {"Nb–Nb": 2.82, "Ti–Nb": 2.83, "Ti–Ti": 2.84, "In–In": 2.87}, "neighbours": {"Ti1": "6 Nb (3 at 2.83 to 2.85 and 3 at 3.19 to 3.25 Å), 6 Ti (2 at 2.84, 2 at 2.87 and 2 at 3.40 Å) and 2 In at 2.96 and 3.40 Å", "Ti2": "7 Ti (5 at 2.84 to 2.91 and 2 at 3.40 Å), 2 Nb at 2.86 and 3.23 Å and 4 In (2 at 2.95 and 2 at 3.26 Å)", "Nb": "6 Nb (2 at 2.82, 2 at 2.87 and 2 at 3.40 Å) and 8 Ti at 2.83 to 3.25 Å", "In": "2 In at 2.87 Å and 12 Ti at 2.95 to 3.40 Å"}, "lowest_mixture_of_other_formulas": [{"formula": "Ti2NbIn", "space_group": "Cmcm", "share_of_atoms": 0.571, "formation_energy_eV_per_atom": -0.197, "structure_is_by_analogy": true}, {"formula": "Ti", "share_of_atoms": 0.286}, {"formula": "Nb", "share_of_atoms": 0.143}], "energy_above_that_mixture_meV_per_atom": 48}, "structure": {"cell": {"a": 19.418, "b": 4.678, "c": 2.866, "beta": 101.49}, "sites": [["Ti", "4i", 0.1475, 0, 0.8708], ["Ti", "4i", 0.4256, 0, 0.5167], ["Nb", "4i", 0.2857, 0, 0.6877], ["In", "2a", 0, 0, 0]], "relaxed_in": "r²SCAN", "before_relaxation": {"source": "a calculated one from the Alexandria database", "space_group": "C2/m", "cell": {"a": 19.286, "b": 4.571, "c": 2.901, "beta": 97.1}, "sites": [["Ti", "4i", 0.1509, 0, 0.9239], ["Ti", "4i", 0.4228, 0, 0.5119], ["Nb", "4i", 0.289, 0, 0.6781], ["In", "2a", 0, 0, 0]]}}, "notes_on_the_results": {"notes": ["DFT reaches this structure both by itself and after a learned potential has taken the relaxation's first steps. No distortion of lower symmetry was looked for, except any that an order of spins or orbitals brings, so the crystal may be unstable against one."]}, "run_times": {"relaxation_and_ground_state": ["The learned potential PET-MAD, first guess at the structure, which DFT may not use (7 atoms): 9 s on 4 vCPUs (AMD EPYC).", "r²SCAN single point, 7 runs (7 atoms): from 10 s (80 k-points, spin-polarised) to 58 s (336 k-points, spin-polarised, light settings) on 4 vCPUs (AMD EPYC), summing to 3.1 min.", "r²SCAN single point, 28 runs (spin-polarised): from 7 s (7 atoms, 384 k-points, light settings) to 72 s (28 atoms, 240 k-points) on 16 vCPUs (AMD EPYC), summing to 11 min.", "r²SCAN relaxation, 9 runs: from 16 s (7 atoms, 320 k-points, spin-polarised, 4 steps) to 1.7 min (28 atoms, 72 k-points, spin-polarised, 8 steps) on 16 vCPUs, summing to 5.3 min.", "r²SCAN single point, 3 runs (14 atoms, spin-polarised, light settings): from 36 s (196 k-points) to 54 s (192 k-points) on 16 vCPUs (AMD EPYC), summing to 2.4 min.", "r²SCAN single point with band energies (7 atoms, 960 k-points, bands at 478 k-points, spin-polarised): 29 s on 16 vCPUs (AMD EPYC).", "Together these used 5.2 vCPU-hours."]}}